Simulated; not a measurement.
{"material": "amorphous AlN on InGaAs₂", "family": "amorphous insulators on silicon, germanium and other cubic channels", "design": {"channel": "InGaAs2", "host": "Al", "guest": null, "share": 0.4, "nitrogen": 1}, "what": "one periodic stack of amorphous AlN and InGaAs₂(001), with two interfaces", "formula": "Al101Ga24In24As40N109", "method": "A stack is periodic, with two abrupt interfaces on InGaAs₂(001), and has no native oxide, interlayer, hydrogen or fixed charge. Both of the channel's faces end in Ga and In. The insulator has just enough extra anions to take the electrons of the faces' cut bonds. The channel is an unstrained, ordered cell of eight atoms, and not a random alloy. The insulator was melted and quenched between the faces by the learned potential PET-MAD, with every mass set to 25 u, under restraints that keep the channel whole, its back bonds free of anions, the anions apart and the film unpolarised. Then r²SCAN relaxed it for up to about eight steps at one k-point, with the channel's inner planes held, and lined up the two sides by the potentials at their atoms. The insulator's edges are medians over 6 cells of the glass alone, which PET-MAD quenched and r²SCAN relaxed. They are from PBE0 with 1/ε∞ of exact exchange, in one snapshot of PET-MAD's zero-point and 300 K vibrations. The channel's edges are HSE06's at r²SCAN's lattice, with the valence edge raised as spin–orbit coupling raises r²SCAN's. The code is our DFT code, but for the channel's lattice and spin–orbit shift and the glass's ε∞, which are VASP's.", "check_against_measurements": {"summary": "This method failed its check, against internal photoemission from one group on 12 channels and photoemission from seven groups on silicon. Between channels, a change in the insulator's conduction edge over the channel's valence edge was 0.68 eV off (root mean square), where 0.5 was allowed and predicting no change gives 0.70. A change of insulator was 0.69 eV off for electrons, against 0.64, and 0.87 for holes, against 0.92. Without silica, both were about twice as far off as predicting no change. Against internal photoemission, the conduction edges of insulators other than silica lay 0.5 eV too low on silicon, on average, and 0.5 eV too high on germanium. Barriers for holes were 0.7 eV too high on average, and Al₂O₃'s and HfO₂'s on silicon 0.9 to 2.3 eV too high. Nine of the alloy channels weren't compared, SiGe among them. The channel's gap, which the barrier for electrons subtracts, is unchecked, as are the density, the permittivity and the bonds.", "properties": {}}, "caveats": ["The potential feels no long-range field, and it sets where the ions near the interface end up, and so the interface's dipole. Melting eight pairs again in r²SCAN moved their mean barriers by up to 0.7 eV, and the standard errors leave that out.", "A stack has a gap if r²SCAN gives it over 0.3 eV at its one k-point. The others are averaged in, and the mean is unsound if they are the majority.", "By our own rule, a cell is partly crystallised if its cations' strongest Bragg peak is over half a perfect crystal's. Glassy ones have 0.15 to 0.4 of it, and some lie between.", "The hybrid's gaps of these glasses can miss those of real films by about 2 eV either way. Silica's is 9.9 eV against a measured 8.9 (Afanas'ev and Stesmans, 2000)."], "this_stack": {"electron_barrier_ev": 2.019, "hole_barrier_ev": 1.099, "r2scan_gap_at_one_k_point_ev": 0.579}, "mean_of_all_stacks": {"electron_barrier_ev": 1.973, "hole_barrier_ev": 1.145, "percent_with_a_gap": 90.0}, "partly_crystallised": false, "strongest_bragg_peak_of_the_cations": 0.163, "mean_atom_of_the_channel_faces": {"bonds_to_insulator_anions": 1.812, "bonds_to_insulator_cations": 0.812, "bonds_along_the_face": 0.0, "share_with_under_four_bonds": 0.125}, "largest_force_left_ev_angstrom": 0.09, "quench_ps": 13.8, "structure_from_learned_potential": {"lattice_angstrom": [[11.782, 0.0, 0.0], [0.0, 11.782, 0.0], [0.0, 0.0, 34.329]], "sites_fractional": [["Ga", 0.0526, 0.0607, 0.4481], ["In", 0.2534, 0.2483, 0.4165], ["Ga", 0.0177, 0.5348, 0.4328], ["In", 0.2657, 0.7265, 0.4232], ["Ga", 0.4947, 0.0603, 0.4321], ["In", 0.7372, 0.2343, 0.4396], ["Ga", 0.5587, 0.5063, 0.4222], ["In", 0.7036, 0.7414, 0.4292], ["As", 0.1054, 0.3829, 0.3858], ["As", 0.3921, 0.1325, 0.3771], ["As", 0.121, 0.8766, 0.3935], ["As", 0.4143, 0.6198, 0.3825], ["As", 0.642, 0.3608, 0.3821], ["As", 0.8997, 0.1285, 0.397], ["As", 0.607, 0.8986, 0.3881], ["As", 0.8939, 0.6579, 0.3873], ["Ga", 0.9991, 0.2521, 0.3445], ["In", 0.2451, 0.9918, 0.3442], ["Ga", 0.0103, 0.7645, 0.3437], ["In", 0.2541, 0.5017, 0.3441], ["Ga", 0.5119, 0.2593, 0.3396], ["In", 0.7615, 0.0038, 0.347], ["Ga", 0.5084, 0.7616, 0.342], ["In", 0.7678, 0.515, 0.345], ["As", 0.1151, 0.125, 0.3003], ["As", 0.385, 0.375, 0.3003], ["As", 0.1151, 0.625, 0.3003], ["As", 0.385, 0.875, 0.3003], ["As", 0.6151, 0.125, 0.3003], ["As", 0.885, 0.375, 0.3003], ["As", 0.6151, 0.625, 0.3003], ["As", 0.885, 0.875, 0.3003], ["Ga", 0.0, 0.0, 0.2574], ["In", 0.25, 0.25, 0.2574], ["Ga", 0.0, 0.5, 0.2574], ["In", 0.25, 0.75, 0.2574], ["Ga", 0.5, 0.0, 0.2574], ["In", 0.75, 0.25, 0.2574], ["Ga", 0.5, 0.5, 0.2574], ["In", 0.75, 0.75, 0.2574], ["As", 0.1151, 0.375, 0.2145], ["As", 0.385, 0.125, 0.2145], ["As", 0.1151, 0.875, 0.2145], ["As", 0.385, 0.625, 0.2145], ["As", 0.6151, 0.375, 0.2145], ["As", 0.885, 0.125, 0.2145], ["As", 0.6151, 0.875, 0.2145], ["As", 0.885, 0.625, 0.2145], ["Ga", 0.0, 0.25, 0.1716], ["In", 0.25, 0.0, 0.1716], ["Ga", 0.0, 0.75, 0.1716], ["In", 0.25, 0.5, 0.1716], ["Ga", 0.5, 0.25, 0.1716], ["In", 0.75, 0.0, 0.1716], ["Ga", 0.5, 0.75, 0.1716], ["In", 0.75, 0.5, 0.1716], ["As", 0.1151, 0.125, 0.1287], ["As", 0.385, 0.375, 0.1287], ["As", 0.1151, 0.625, 0.1287], ["As", 0.385, 0.875, 0.1287], ["As", 0.6151, 0.125, 0.1287], ["As", 0.885, 0.375, 0.1287], ["As", 0.6151, 0.625, 0.1287], ["As", 0.885, 0.875, 0.1287], ["Ga", 0.0068, 0.9966, 0.083], ["In", 0.2414, 0.2537, 0.0861], ["Ga", 0.0008, 0.5036, 0.0867], ["In", 0.2541, 0.745, 0.083], ["Ga", 0.5008, 0.9974, 0.0833], ["In", 0.7555, 0.2436, 0.0847], ["Ga", 0.4951, 0.5096, 0.0878], ["In", 0.7511, 0.7432, 0.0818], ["As", 0.1003, 0.3745, 0.0416], ["As", 0.384, 0.1395, 0.0424], ["As", 0.138, 0.8888, 0.0378], ["As", 0.3947, 0.6251, 0.0401], ["As", 0.6181, 0.3862, 0.0482], ["As", 0.8916, 0.123, 0.0387], ["As", 0.6058, 0.8688, 0.0363], ["As", 0.898, 0.6195, 0.0396], ["Ga", 0.9496, 0.2974, 0.9929], ["In", 0.259, 0.0489, 0.9875], ["Ga", 0.0187, 0.7631, 0.9967], ["In", 0.2951, 0.4426, 0.012], ["Ga", 0.4757, 0.2979, 0.0059], ["In", 0.7641, 0.9855, 0.9976], ["Ga", 0.4543, 0.8178, 0.9814], ["In", 0.7525, 0.4782, 0.9972], ["Al", 0.0929, 0.9527, 0.8447], ["N", 0.3064, 0.77, 0.4807], ["Al", 0.0399, 0.7112, 0.803], ["N", 0.9728, 0.8403, 0.704], ["Al", 0.5727, 0.4025, 0.569], ["Al", 0.5318, 0.5346, 0.8691], ["Al", 0.539, 0.983, 0.9327], ["Al", 0.8896, 0.5998, 0.7318], ["Al", 0.6526, 0.6626, 0.9291], ["Al", 0.9267, 0.3671, 0.684], ["Al", 0.5059, 0.9732, 0.5799], ["Al", 0.4379, 0.2132, 0.5563], ["N", 0.6405, 0.6647, 0.6226], ["N", 0.8008, 0.5394, 0.5174], ["Al", 0.693, 0.176, 0.5816], ["N", 0.8947, 0.3301, 0.8643], ["N", 0.1128, 0.1707, 0.5845], ["Al", 0.6677, 0.8333, 0.5192], ["N", 0.1595, 0.9966, 0.9361], ["N", 0.5627, 0.2947, 0.6945], ["N", 0.3205, 0.943, 0.7406], ["N", 0.2814, 0.5486, 0.5243], ["N", 0.7114, 0.2214, 0.8963], ["Al", 0.2023, 0.5812, 0.7523], ["N", 0.0723, 0.8808, 0.7928], ["N", 0.7867, 0.4193, 0.6545], ["Al", 0.8562, 0.0143, 0.5281], ["N", 0.0654, 0.6724, 0.5362], ["N", 0.6612, 0.8351, 0.8252], ["N", 0.993, 0.0491, 0.7217], ["N", 0.9097, 0.8688, 0.967], ["Al", 0.9095, 0.6546, 0.6374], ["N", 0.2841, 0.5983, 0.8002], ["N", 0.6749, 0.0646, 0.9497], ["N", 0.3357, 0.6417, 0.7248], ["N", 0.5711, 0.5528, 0.7016], ["Al", 0.0682, 0.7121, 0.6964], ["Al", 0.2039, 0.1455, 0.8217], ["Al", 0.1056, 0.1362, 0.903], ["N", 0.4021, 0.9626, 0.9592], ["Al", 0.452, 0.3393, 0.8243], ["Al", 0.219, 0.9515, 0.7835], ["N", 0.0561, 0.6523, 0.747], ["N", 0.562, 0.1118, 0.556], ["N", 0.3696, 0.2366, 0.6076], ["N", 0.292, 0.4486, 0.6663], ["Al", 0.4503, 0.8232, 0.4926], ["N", 0.5531, 0.6199, 0.7838], ["N", 0.7572, 0.7559, 0.5535], ["Al", 0.4322, 0.5015, 0.5214], ["N", 0.7639, 0.6382, 0.7631], ["N", 0.5827, 0.8341, 0.7361], ["Al", 0.9453, 0.1814, 0.5929], ["N", 0.8556, 0.5743, 0.5927], ["Al", 0.2284, 0.3431, 0.6998], ["Al", 0.4023, 0.5646, 0.6818], ["N", 0.1518, 0.7021, 0.8483], ["N", 0.426, 0.4099, 0.8732], ["Al", 0.2008, 0.6654, 0.4973], ["Al", 0.2806, 0.7618, 0.638], ["Al", 0.5087, 0.583, 0.6057], ["Al", 0.0372, 0.154, 0.756], ["N", 0.3326, 0.2301, 0.7233], ["Al", 0.3921, 0.9439, 0.8511], ["N", 0.7046, 0.5622, 0.4432], ["N", 0.5291, 0.0104, 0.8773], ["Al", 0.4449, 0.4325, 0.9292], ["N", 0.4043, 0.6557, 0.6354], ["Al", 0.3401, 0.3926, 0.6173], ["Al", 0.6534, 0.2057, 0.7866], ["Al", 0.708, 0.2837, 0.6714], ["Al", 0.616, 0.6773, 0.738], ["Al", 0.4787, 0.3237, 0.4793], ["N", 0.1835, 0.8044, 0.6798], ["Al", 0.1594, 0.3868, 0.9269], ["Al", 0.8332, 0.4928, 0.4656], ["N", 0.3928, 0.8533, 0.6653], ["N", 0.8913, 0.7315, 0.8269], ["N", 0.2242, 0.7552, 0.5863], ["Al", 0.6004, 0.1472, 0.8664], ["N", 0.7804, 0.1459, 0.8124], ["N", 0.4439, 0.4077, 0.7716], ["Al", 0.1002, 0.8203, 0.5552], ["N", 0.7652, 0.7445, 0.8951], ["Al", 0.814, 0.3823, 0.532], ["N", 0.6016, 0.9071, 0.6187], ["Al", 0.7762, 0.7725, 0.7926], ["N", 0.5836, 0.2609, 0.8311], ["Al", 0.8369, 0.3231, 0.7496], ["N", 0.6556, 0.1791, 0.6333], ["N", 0.3308, 0.7409, 0.9528], ["N", 0.1855, 0.451, 0.5937], ["Al", 0.1755, 0.55, 0.8348], ["N", 0.94, 0.3325, 0.571], ["N", 0.5744, 0.0808, 0.7563], ["N", 0.4168, 0.8502, 0.8071], ["N", 0.7145, 0.3404, 0.5701], ["Al", 0.2855, 0.8888, 0.9285], ["Al", 0.5334, 0.7466, 0.8162], ["N", 0.0835, 0.3191, 0.667], ["N", 0.7927, 0.6072, 0.9551], ["Al", 0.9799, 0.259, 0.4991], ["N", 0.2013, 0.1111, 0.4608], ["Al", 0.1924, 0.5966, 0.5686], ["N", 0.2096, 0.2479, 0.909], ["N", 0.4716, 0.3464, 0.533], ["N", 0.5937, 0.7437, 0.4829], ["N", 0.9828, 0.93, 0.5594], ["Al", 0.0034, 0.9611, 0.9334], ["Al", 0.6531, 0.8699, 0.878], ["N", 0.5704, 0.8114, 0.9288], ["Al", 0.0995, 0.1632, 0.6491], ["Al", 0.4121, 0.5668, 0.7721], ["N", 0.751, 0.9813, 0.6878], ["N", 0.7833, 0.9693, 0.872], ["Al", 0.5647, 0.4079, 0.7322], ["N", 0.3017, 0.2717, 0.8203], ["Al", 0.3562, 0.0007, 0.6536], ["Al", 0.4392, 0.7248, 0.9072], ["N", 0.8474, 0.3294, 0.4821], ["Al", 0.626, 0.0298, 0.6551], ["N", 0.6923, 0.3696, 0.7661], ["Al", 0.0916, 0.9411, 0.6875], ["Al", 0.6619, 0.2365, 0.9485], ["Al", 0.1015, 0.3395, 0.5666], ["Al", 0.0014, 0.4511, 0.859], ["Al", 0.3064, 0.3249, 0.7682], ["N", 0.0471, 0.6002, 0.656], ["N", 0.3385, 0.8329, 0.8833], ["N", 0.1599, 0.5731, 0.4548], ["N", 0.4937, 0.4302, 0.6138], ["Al", 0.9068, 0.9665, 0.6056], ["N", 0.1583, 0.4465, 0.8752], ["Al", 0.5128, 0.783, 0.6425], ["N", 0.8274, 0.0923, 0.5742], ["N", 0.037, 0.5124, 0.8109], ["N", 0.7996, 0.3139, 0.9662], ["N", 0.2009, 0.9375, 0.5317], ["Al", 0.7193, 0.8051, 0.6047], ["Al", 0.5856, 0.0634, 0.5038], ["Al", 0.037, 0.4195, 0.7682], ["Al", 0.872, 0.8393, 0.8667], ["Al", 0.83, 0.4188, 0.6034], ["Al", 0.8188, 0.6208, 0.8615], ["N", 0.1871, 0.4152, 0.7467], ["N", 0.5661, 0.5602, 0.5505], ["N", 0.9663, 0.2718, 0.7799], ["N", 0.5235, 0.3115, 0.9543], ["Al", 0.2758, 0.3385, 0.8694], ["N", 0.1171, 0.3323, 0.5102], ["N", 0.8101, 0.9174, 0.771], ["Al", 0.8336, 0.8326, 0.6807], ["N", 0.0061, 0.3895, 0.9454], ["N", 0.0754, 0.6615, 0.9498], ["Al", 0.3181, 0.8716, 0.5641], ["Al", 0.4705, 0.923, 0.7619], ["Al", 0.0592, 0.7088, 0.8913], ["N", 0.2024, 0.0593, 0.6724], ["Al", 0.0836, 0.0404, 0.5416], ["Al", 0.315, 0.7303, 0.838], ["Al", 0.6831, 0.5232, 0.7925], ["Al", 0.8954, 0.287, 0.9188], ["Al", 0.6281, 0.5873, 0.493], ["Al", 0.2354, 0.2304, 0.4972], ["N", 0.8342, 0.2389, 0.7015], ["Al", 0.2327, 0.6229, 0.954], ["Al", 0.7582, 0.9903, 0.8173], ["N", 0.0582, 0.1175, 0.848], ["Al", 0.2992, 0.0181, 0.4966], ["N", 0.4696, 0.857, 0.5456], ["Al", 0.2175, 0.4489, 0.4852], ["N", 0.3198, 0.3331, 0.4675], ["N", 0.4518, 0.9839, 0.4783], ["N", 0.9453, 0.122, 0.9243], ["Al", 0.6994, 0.5659, 0.6667], ["N", 0.3131, 0.1456, 0.5323], ["N", 0.9588, 0.0893, 0.64], ["N", 0.4782, 0.0857, 0.6711], ["N", 0.9818, 0.0992, 0.5012], ["Al", 0.8741, 0.0908, 0.6887], ["N", 0.462, 0.6677, 0.8564], ["Al", 0.7283, 0.3368, 0.8562], ["N", 0.5132, 0.4826, 0.4744], ["N", 0.6964, 0.504, 0.8485], ["N", 0.5722, 0.186, 0.4646], ["N", 0.2838, 0.4741, 0.9491], ["Al", 0.3182, 0.805, 0.7105], ["N", 0.95, 0.5802, 0.8879], ["N", 0.9226, 0.446, 0.7302], ["N", 0.5323, 0.5687, 0.9232], ["N", 0.8175, 0.6636, 0.684], ["Al", 0.5006, 0.2301, 0.645], ["Al", 0.9268, 0.206, 0.8292], ["Al", 0.8385, 0.7521, 0.9433], ["Al", 0.6829, 0.9578, 0.7371], ["Al", 0.1381, 0.4751, 0.6462], ["Al", 0.271, 0.1244, 0.5858], ["N", 0.351, 0.9928, 0.5991], ["Al", 0.7083, 0.6155, 0.5703], ["N", 0.1758, 0.1083, 0.7695], ["Al", 0.9051, 0.6408, 0.5448], ["N", 0.0141, 0.8689, 0.8873], ["Al", 0.4888, 0.1688, 0.7174], ["N", 0.7185, 0.9745, 0.5052], ["Al", 0.961, 0.9182, 0.7528], ["N", 0.2508, 0.0006, 0.8351], ["Al", 0.7924, 0.0824, 0.9095], ["Al", 0.2607, 0.0903, 0.7243], ["N", 0.8596, 0.8279, 0.6274], ["Al", 0.9561, 0.5443, 0.9398]]}, "structure_after_r2scan": {"lattice_angstrom": [[11.782, 0.0, 0.0], [0.0, 11.782, 0.0], [0.0, 0.0, 34.329]], "sites_fractional": [["Ga", 0.0341, 0.066, 0.4505], ["In", 0.2458, 0.2413, 0.4188], ["Ga", 0.0359, 0.5355, 0.4183], ["In", 0.2571, 0.7406, 0.4235], ["Ga", 0.4793, 0.0594, 0.4345], ["In", 0.7203, 0.2324, 0.4401], ["Ga", 0.537, 0.507, 0.4242], ["In", 0.6722, 0.745, 0.433], ["As", 0.1055, 0.3719, 0.3826], ["As", 0.3849, 0.1303, 0.3779], ["As", 0.1069, 0.8781, 0.3929], ["As", 0.4023, 0.6237, 0.384], ["As", 0.6276, 0.3628, 0.3842], ["As", 0.8882, 0.1291, 0.3978], ["As", 0.5978, 0.8985, 0.3877], ["As", 0.883, 0.6489, 0.3914], ["Ga", 0.9901, 0.2448, 0.3431], ["In", 0.2405, 0.9883, 0.3442], ["Ga", 0.0068, 0.7563, 0.3443], ["In", 0.2537, 0.5011, 0.3432], ["Ga", 0.507, 0.2555, 0.3402], ["In", 0.7577, 0.0014, 0.3469], ["Ga", 0.5047, 0.7577, 0.3418], ["In", 0.7606, 0.5078, 0.3457], ["As", 0.1151, 0.125, 0.3003], ["As", 0.385, 0.375, 0.3003], ["As", 0.1151, 0.625, 0.3003], ["As", 0.385, 0.875, 0.3003], ["As", 0.6151, 0.125, 0.3003], ["As", 0.885, 0.375, 0.3003], ["As", 0.6151, 0.625, 0.3003], ["As", 0.885, 0.875, 0.3003], ["Ga", 0.0, 0.0, 0.2574], ["In", 0.25, 0.25, 0.2574], ["Ga", 0.0, 0.5, 0.2574], ["In", 0.25, 0.75, 0.2574], ["Ga", 0.5, 0.0, 0.2574], ["In", 0.75, 0.25, 0.2574], ["Ga", 0.5, 0.5, 0.2574], ["In", 0.75, 0.75, 0.2574], ["As", 0.1151, 0.375, 0.2145], ["As", 0.385, 0.125, 0.2145], ["As", 0.1151, 0.875, 0.2145], ["As", 0.385, 0.625, 0.2145], ["As", 0.6151, 0.375, 0.2145], ["As", 0.885, 0.125, 0.2145], ["As", 0.6151, 0.875, 0.2145], ["As", 0.885, 0.625, 0.2145], ["Ga", 0.0, 0.25, 0.1716], ["In", 0.25, 0.0, 0.1716], ["Ga", 0.0, 0.75, 0.1716], ["In", 0.25, 0.5, 0.1716], ["Ga", 0.5, 0.25, 0.1716], ["In", 0.75, 0.0, 0.1716], ["Ga", 0.5, 0.75, 0.1716], ["In", 0.75, 0.5, 0.1716], ["As", 0.1151, 0.125, 0.1287], ["As", 0.385, 0.375, 0.1287], ["As", 0.1151, 0.625, 0.1287], ["As", 0.385, 0.875, 0.1287], ["As", 0.6151, 0.125, 0.1287], ["As", 0.885, 0.375, 0.1287], ["As", 0.6151, 0.625, 0.1287], ["As", 0.885, 0.875, 0.1287], ["Ga", 0.0037, 0.9977, 0.0828], ["In", 0.2393, 0.2577, 0.0872], ["Ga", 0.998, 0.505, 0.0866], ["In", 0.2494, 0.75, 0.0831], ["Ga", 0.5008, 0.9974, 0.0839], ["In", 0.7543, 0.2443, 0.0855], ["Ga", 0.4906, 0.5115, 0.0887], ["In", 0.7474, 0.7468, 0.0821], ["As", 0.0874, 0.3632, 0.0434], ["As", 0.3704, 0.1355, 0.0421], ["As", 0.1267, 0.8855, 0.0371], ["As", 0.3942, 0.6295, 0.0403], ["As", 0.6102, 0.3842, 0.0503], ["As", 0.8826, 0.1222, 0.038], ["As", 0.5933, 0.8634, 0.0374], ["As", 0.8865, 0.6156, 0.0402], ["Ga", 0.9247, 0.2869, 0.9909], ["In", 0.2398, 0.0459, 0.9873], ["Ga", 0.0003, 0.7587, 0.9971], ["In", 0.2569, 0.4733, 0.0159], ["Ga", 0.4811, 0.2778, 0.0091], ["In", 0.7475, 0.9823, 0.9986], ["Ga", 0.4357, 0.8118, 0.9792], ["In", 0.7363, 0.4727, 0.9972], ["Al", 0.0677, 0.95, 0.8462], ["N", 0.2855, 0.7679, 0.482], ["Al", 0.0173, 0.7164, 0.8036], ["N", 0.9493, 0.8361, 0.7054], ["Al", 0.5517, 0.3998, 0.5705], ["Al", 0.5073, 0.53, 0.8714], ["Al", 0.5167, 0.9829, 0.9329], ["Al", 0.8659, 0.5941, 0.7336], ["Al", 0.63, 0.6583, 0.9307], ["Al", 0.9029, 0.3625, 0.6852], ["Al", 0.4801, 0.9709, 0.582], ["Al", 0.4162, 0.2106, 0.5582], ["N", 0.6143, 0.6641, 0.6246], ["N", 0.7816, 0.5402, 0.517], ["Al", 0.6704, 0.1734, 0.583], ["N", 0.8684, 0.3263, 0.8653], ["N", 0.0899, 0.1679, 0.5856], ["Al", 0.6508, 0.8314, 0.5209], ["N", 0.1369, 0.9927, 0.9373], ["N", 0.5381, 0.2904, 0.6957], ["N", 0.2937, 0.9394, 0.742], ["N", 0.2596, 0.5467, 0.5254], ["N", 0.6938, 0.2176, 0.8979], ["Al", 0.1763, 0.5741, 0.7543], ["N", 0.0456, 0.8813, 0.7938], ["N", 0.7624, 0.4156, 0.6557], ["Al", 0.8364, 0.0133, 0.5296], ["N", 0.0409, 0.6706, 0.5368], ["N", 0.6389, 0.8297, 0.8264], ["N", 0.9689, 0.0451, 0.7228], ["N", 0.8885, 0.8642, 0.9691], ["Al", 0.8858, 0.6491, 0.6389], ["N", 0.2599, 0.5913, 0.802], ["N", 0.6525, 0.061, 0.9517], ["N", 0.3099, 0.6373, 0.7266], ["N", 0.5458, 0.5487, 0.703], ["Al", 0.0438, 0.7074, 0.6982], ["Al", 0.1785, 0.1431, 0.8232], ["Al", 0.0803, 0.1334, 0.9044], ["N", 0.3804, 0.9586, 0.9597], ["Al", 0.4271, 0.3344, 0.827], ["Al", 0.1925, 0.9511, 0.7845], ["N", 0.0308, 0.6488, 0.7493], ["N", 0.5394, 0.1082, 0.5578], ["N", 0.3473, 0.2346, 0.6092], ["N", 0.2682, 0.4443, 0.6679], ["Al", 0.4283, 0.8211, 0.4959], ["N", 0.5276, 0.6153, 0.7851], ["N", 0.7355, 0.7524, 0.5557], ["Al", 0.4103, 0.4984, 0.5233], ["N", 0.7386, 0.6328, 0.7645], ["N", 0.5566, 0.8301, 0.737], ["Al", 0.9225, 0.1799, 0.594], ["N", 0.8303, 0.5703, 0.5938], ["Al", 0.2043, 0.3388, 0.7013], ["Al", 0.3761, 0.5617, 0.6835], ["N", 0.1262, 0.6993, 0.8482], ["N", 0.4014, 0.4057, 0.8762], ["Al", 0.1789, 0.6622, 0.4975], ["Al", 0.2547, 0.7576, 0.6394], ["Al", 0.4836, 0.5787, 0.6078], ["Al", 0.0113, 0.1485, 0.7577], ["N", 0.309, 0.2266, 0.7248], ["Al", 0.3686, 0.9399, 0.8517], ["N", 0.6815, 0.5678, 0.4443], ["N", 0.513, 0.0037, 0.8774], ["Al", 0.4217, 0.4283, 0.9317], ["N", 0.3786, 0.6514, 0.6366], ["Al", 0.3178, 0.3902, 0.6189], ["Al", 0.6246, 0.2038, 0.7876], ["Al", 0.6834, 0.2802, 0.6726], ["Al", 0.5895, 0.6735, 0.7394], ["Al", 0.4615, 0.3213, 0.4817], ["N", 0.1582, 0.7999, 0.6813], ["Al", 0.134, 0.3819, 0.9294], ["Al", 0.7981, 0.4917, 0.4666], ["N", 0.367, 0.8486, 0.6664], ["N", 0.8682, 0.728, 0.8286], ["N", 0.198, 0.7534, 0.5877], ["Al", 0.601, 0.1347, 0.8618], ["N", 0.7399, 0.1336, 0.8183], ["N", 0.42, 0.402, 0.7736], ["Al", 0.0762, 0.8183, 0.5557], ["N", 0.7407, 0.7399, 0.8969], ["Al", 0.7971, 0.3844, 0.5332], ["N", 0.5763, 0.9043, 0.6203], ["Al", 0.7534, 0.7658, 0.7936], ["N", 0.5607, 0.2604, 0.8333], ["Al", 0.8106, 0.3194, 0.7501], ["N", 0.6316, 0.1762, 0.6345], ["N", 0.3062, 0.7356, 0.953], ["N", 0.1632, 0.4492, 0.5951], ["Al", 0.149, 0.5453, 0.8359], ["N", 0.9191, 0.3305, 0.5708], ["N", 0.549, 0.0776, 0.7574], ["N", 0.3932, 0.8445, 0.8082], ["N", 0.6943, 0.3386, 0.5703], ["Al", 0.2617, 0.8842, 0.929], ["Al", 0.5098, 0.7418, 0.8173], ["N", 0.059, 0.3155, 0.6682], ["N", 0.7705, 0.6032, 0.9566], ["Al", 0.9616, 0.2607, 0.5009], ["N", 0.1851, 0.1088, 0.4622], ["Al", 0.1683, 0.5954, 0.5697], ["N", 0.1854, 0.2441, 0.9115], ["N", 0.4498, 0.3439, 0.5351], ["N", 0.571, 0.742, 0.4863], ["N", 0.9592, 0.9291, 0.5605], ["Al", 0.9813, 0.9559, 0.9347], ["Al", 0.6277, 0.8655, 0.8794], ["N", 0.5463, 0.8052, 0.9315], ["Al", 0.0744, 0.159, 0.6511], ["Al", 0.3869, 0.561, 0.7737], ["N", 0.7269, 0.9772, 0.6891], ["N", 0.7586, 0.9641, 0.8742], ["Al", 0.5391, 0.4026, 0.7334], ["N", 0.2756, 0.2699, 0.8226], ["Al", 0.3311, 0.9967, 0.6555], ["Al", 0.4151, 0.7209, 0.9075], ["N", 0.8342, 0.3378, 0.4809], ["Al", 0.6017, 0.0266, 0.6565], ["N", 0.6672, 0.3642, 0.7675], ["Al", 0.0686, 0.9357, 0.6895], ["Al", 0.6389, 0.2316, 0.9485], ["Al", 0.0815, 0.3365, 0.5681], ["Al", 0.9772, 0.4449, 0.8607], ["Al", 0.282, 0.3203, 0.7699], ["N", 0.0236, 0.5959, 0.6576], ["N", 0.3151, 0.8291, 0.884], ["N", 0.1378, 0.5644, 0.4568], ["N", 0.4723, 0.4267, 0.6153], ["Al", 0.883, 0.9646, 0.6069], ["N", 0.1354, 0.4477, 0.8789], ["Al", 0.4868, 0.7799, 0.6432], ["N", 0.8047, 0.0915, 0.5752], ["N", 0.0147, 0.4979, 0.8127], ["N", 0.7736, 0.3083, 0.9671], ["N", 0.1767, 0.9354, 0.533], ["Al", 0.6954, 0.8061, 0.6068], ["Al", 0.5663, 0.061, 0.5061], ["Al", 0.0116, 0.4087, 0.7701], ["Al", 0.847, 0.8355, 0.8683], ["Al", 0.8063, 0.4154, 0.6047], ["Al", 0.7945, 0.6167, 0.8625], ["N", 0.1612, 0.4078, 0.7483], ["N", 0.5455, 0.5579, 0.5524], ["N", 0.9336, 0.2613, 0.7814], ["N", 0.5008, 0.3077, 0.9575], ["Al", 0.2508, 0.3364, 0.8718], ["N", 0.0997, 0.3295, 0.5119], ["N", 0.7843, 0.912, 0.7721], ["Al", 0.8105, 0.8285, 0.6821], ["N", 0.9803, 0.3842, 0.9474], ["N", 0.0502, 0.6577, 0.9499], ["Al", 0.291, 0.8713, 0.5666], ["Al", 0.4438, 0.9174, 0.7628], ["Al", 0.032, 0.7037, 0.8904], ["N", 0.1773, 0.0549, 0.6741], ["Al", 0.062, 0.04, 0.5436], ["Al", 0.291, 0.7257, 0.8385], ["Al", 0.6569, 0.5188, 0.7937], ["Al", 0.8625, 0.2802, 0.9184], ["Al", 0.607, 0.586, 0.4968], ["Al", 0.2174, 0.2276, 0.499], ["N", 0.809, 0.235, 0.7026], ["Al", 0.2067, 0.6199, 0.9499], ["Al", 0.7291, 0.9767, 0.8185], ["N", 0.0318, 0.1142, 0.8496], ["Al", 0.279, 0.0153, 0.4989], ["N", 0.4407, 0.8548, 0.5483], ["Al", 0.1975, 0.4441, 0.4872], ["N", 0.3028, 0.3305, 0.4696], ["N", 0.4329, 0.9817, 0.4802], ["N", 0.9218, 0.1167, 0.9267], ["Al", 0.6745, 0.5628, 0.6687], ["N", 0.2922, 0.1425, 0.5343], ["N", 0.9337, 0.088, 0.6409], ["N", 0.4543, 0.0813, 0.6723], ["N", 0.9614, 0.101, 0.5027], ["Al", 0.8495, 0.087, 0.6898], ["N", 0.4392, 0.663, 0.8579], ["Al", 0.701, 0.3378, 0.8577], ["N", 0.4963, 0.4793, 0.4768], ["N", 0.671, 0.5018, 0.8501], ["N", 0.5572, 0.1846, 0.4671], ["N", 0.2592, 0.4697, 0.9532], ["Al", 0.2922, 0.8002, 0.7118], ["N", 0.9243, 0.5745, 0.8889], ["N", 0.899, 0.4403, 0.7319], ["N", 0.51, 0.5635, 0.9256], ["N", 0.7938, 0.6594, 0.6854], ["Al", 0.4766, 0.2255, 0.6464], ["Al", 0.8973, 0.1995, 0.8313], ["Al", 0.8177, 0.7473, 0.9444], ["Al", 0.657, 0.9532, 0.7379], ["Al", 0.1145, 0.4713, 0.6476], ["Al", 0.2484, 0.1233, 0.5877], ["N", 0.3253, 0.9915, 0.601], ["Al", 0.6818, 0.6159, 0.575], ["N", 0.1512, 0.1075, 0.7708], ["Al", 0.8788, 0.642, 0.5464], ["N", 0.9891, 0.8642, 0.8887], ["Al", 0.4636, 0.1643, 0.7185], ["N", 0.6994, 0.9717, 0.5066], ["Al", 0.9342, 0.9148, 0.7535], ["N", 0.2254, 0.9974, 0.8363], ["Al", 0.7705, 0.0754, 0.9119], ["Al", 0.2356, 0.0881, 0.7255], ["N", 0.8365, 0.8253, 0.6286], ["Al", 0.9316, 0.539, 0.9406]]}, "definitions": "The barrier for holes is the channel's valence edge less the insulator's, and that for electrons is the insulator's conduction edge less the channel's. By our own rule, the glass's valence edge passes over one filled level for every 20 anions, which in oxides usually puts it 0.2 to 0.7 eV under the highest, and with nitrogen can put it further. Its conduction edge passes over up to as many empty levels that are spread over fewer than ten atoms.", "run_times": ["r²SCAN and HSE06 on the channel's crystal in our DFT code (8 atoms): 279 s on 16 vCPUs (AMD EPYC).", "melt, quench and vibrations of the glass with PET-MAD, 6 runs (142 atoms): 3,089 to 3,964 s each on 4 vCPUs (AMD EPYC).", "r²SCAN relaxation of the glass in our DFT code, 6 runs (142 atoms): 77 to 174 s each on 16 vCPUs (AMD EPYC, Intel Xeon).", "levels of the glass in our DFT code, once with HSE06 and twice with dielectric-dependent PBE0, 6 runs (142 atoms): 147 to 551 s each on 16 vCPUs (AMD EPYC, Intel Xeon).", "melt and quench of the insulator on the channel with PET-MAD, 10 runs (298 atoms): 671 to 1,492 s each on 16 vCPUs (AMD EPYC, Intel Xeon).", "r²SCAN relaxation of the stack in our DFT code, 10 runs (298 atoms): 387 to 1,276 s each on 16 vCPUs (Intel Xeon)."]}